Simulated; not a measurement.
{"formula": "AuHg3Br", "space_group": "R-3m", "property": "Bader charges", "method": {"name": "r²SCAN+rVV10, with Bader's analysis of the density", "program": "our DFT code", "known_error": "In our tests on over 100 crystals, our DFT code's and VASP's mean charges of an element differed by 0.01 e in the median, and by about 0.3 e at most, in perchlorates, where our DFT code's match a calculation with all the electrons."}, "notes": ["A Bader charge is not an oxidation state: in a salt it's usually smaller, and in an alloy it also counts how the atoms share the space.", "Our own script averages the atoms' charges, and gives any maximum of the density on a bond between two like atoms of a non-metal or metalloid to those atoms.", "Electrons between the atoms, as in an electride, count as an atom's unless the density has a maximum there.", "The values leave out spin–orbit coupling."], "caution": "The crystal's structure or ground state is in some doubt; see the notes after the results.", "structure": {"cell": {"a": 8.364, "c": 6.871}, "sites": [["Au", "3a", 0, 0, 0], ["Hg", "9d", 0.5, 0, 0.5], ["Br", "3b", 0, 0, 0.5]], "relaxed_in": "r²SCAN+rVV10", "starting_structure": "a calculated one from the Alexandria database"}, "values": {"mean_charges_e": {"Au": -0.17, "Hg": 0.24, "Br": -0.55}, "mean_basin_volumes_Å3": {"Au": 20.9, "Hg": 27.7, "Br": 34.6}}, "ground_state": {"method": "r²SCAN+rVV10", "program": "our DFT code", "energy_above_hull_meV_per_atom": 75, "magnetic_order": "none"}, "notes_on_the_results": {"notes": ["The remaining notes are on the crystal's structure and ground state.", "The crystal's relaxation began in space group C2/m with 10 atoms in the primitive cell, and ended within 0.03 Å of the higher symmetry of space group R-3m.", "Started from a learned potential's guess instead, DFT relaxes the crystal into another form, with space group Imma and 26.93 Å³ per atom, which is 19 meV per atom lower, and which the energy above the hull doesn't count."]}, "run_times": {"this_property": ["Our DFT code, r²SCAN+rVV10 single point with Bader charges (5 atoms, 9×9×9 k-mesh): 28 s on 4 vCPUs (Intel Xeon)."]}}